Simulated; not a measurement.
{"subject": "Diffusion of one Pt adatom on Ru(0001) under 1.5% of biaxial tension", "series": ["Adatoms on Ru(0001) under 1.5% of biaxial tension, in which the adatom changes", "Pt adatoms on Ru(0001), under strain, in which the biaxial strain changes"], "substrate": "The cell has Ru₆₄ and one adatom, in 10.95 × 10.95 Å at 60°, and is 21.9 Å high. It was cut from the hcp crystal (a = 2.697 Å in r²SCAN+rVV10, and r²SCAN+rVV10's c/a of 1.577), with close-packed rows along x, and its lowest 32 atoms are held. The clean slab was relaxed in each semilocal method, also from one random shake, which found nothing lower by over 0.02 eV. No other reconstruction was tried, whatever the real face does.", "method": {"r²SCAN+rVV10": "Plane-wave PAW in the DFT code, with a cutoff of 570 eV (the middle of a smooth one), 3 × 3 k-points centred on Γ, Gaussian smearing of 0.15 eV extrapolated to zero, and a dipole correction. Sites and saddles were run without spin, unless a test of each found a lower magnetic state. Each site and saddle is converged to 0.03 eV/Å on DFT's own forces, and each saddle's DFT curvature along its path is negative or nearly zero, unless a doubt says otherwise. Forces had an SCF tolerance of 1e-6 eV an atom, which is looser than the default. Each energy had the default, and the program's search for lower electronic states.", "PBEsol": "Converged in the same way at its own lattice constant (-0.2%), with a cutoff of 420 eV. Its points began at r²SCAN+rVV10's, and it had no search of its own for other sites or paths.", "RPBE": "Converged in the same way at its own lattice constant (+1.4%), with a cutoff of 420 eV. Its points began at r²SCAN+rVV10's, and it had no search of its own for other sites or paths.", "search": "The learned potential PET-MAD-S v1.6.0, corrected to this case's 12 r²SCAN+rVV10 points, proposed the structures. From 6 unlike places it found 2 sites and traced 2 paths between sites, and 1 exchange with one surface atom, of which DFT followed the lowest if it came within about 0.6 eV of the hops. Every energy here is DFT's, but which sites a saddle joins, and the stability of each point in other directions, rest on that corrected potential. An exchange that DFT didn't follow can still end far below the adatom's lowest site.", "left_out": "The energies have no zero-point or thermal part, and no spin–orbit coupling. The cell is neutral, and the surface has no defects but those named."}, "known_errors": ["No measurement on a strained, capped, alloyed or partly covered metal was compared. Against 87 measured barriers on flat faces, mostly of metals, r²SCAN+rVV10's median error is 26% (0.08 eV), more often too high than too low, which misses our mark of 20%. Between cases that share an adatom or a substrate and differ by over 0.1 eV, it has the right order in 169 of 186 pairs, with a mean error of 47% of the mean difference. The measurements have errors too, and those of different laboratories sometimes differ severalfold. On the 67 that all three have, the median errors are 25% in r²SCAN+rVV10, 26% in PBEsol and 19% in RPBE.", "Against 26 measured adsorption energies of metal atoms, nearly all on metals, r²SCAN+rVV10's median error is 26% (0.53 eV; always guessing the measured median gives 15%), and it binds too strongly in 21. That misses our mark of 10%.", "A harder search from other starts, begun on another potential, was made for 24 random cases of this sort. It changed none of 31 barriers by over 0.03 eV, and 2 more had a value in only one of the searches. Rearranged structures are only met by chance, and it met one over 0.1 eV below the usual search's lowest in 1 of those cases. In one its lowest site was 1.6 eV (20%) higher.", "In 15 random cases on flat metals, two more layers with a finer k-mesh and more vacuum changed barriers by a mean of 0.01 eV (2% of their mean size) and at most 0.03 eV, and adsorption energies by a mean of 0.04 eV (1% or less of their mean size) and at most 0.14 eV. In 1 case the larger cell gave no barrier. In one more the two cells' lowest sites were unlike structures, 2.8 eV apart.", "In 11 random cases on flat metals, a wider cell changed barriers by a mean of 0.01 eV (3% of their mean size) and at most 0.07 eV, and adsorption energies by a mean of 0.04 eV (1% of their mean size) and at most 0.11 eV. In one more the two cells' lowest sites were unlike structures, 1.1 eV apart."], "meanings": "An adsorption energy is from the clean slab and the free atom, and is negative where the atom binds. A barrier for hopping is the highest saddle on the lowest route that was found from the adatom's lowest site to a copy of it, less that site's energy. A structure counts as rearranged, and not as a site, if an atom of the slab has left its place, or if the adatom lies over 2 Å below where it would touch the slab from above (by covalent radii).", "energies_eV": {"barrier for hopping, in the easiest direction": {"r²SCAN+rVV10": 0.375, "PBEsol": 0.35, "RPBE": 0.297}, "adsorption energy": {"r²SCAN+rVV10": -5.704, "PBEsol": -5.941, "RPBE": -4.73}}, "agreement_between_methods": ["The barrier for hopping spans 0.078 eV among these 3 methods, or 23% of their mean size.", "The adsorption energy spans 1.211 eV among these 3 methods, or 22% of their mean size.", "They agree on the sign of each energy that more than one of them gives."], "rates_per_second": {"about": "At 25, 100, 250 and 400 °C, for crossing one copy of that saddle from the site that its barrier counts from, by transition-state theory with no tunnelling or recrossing. Every method takes r²SCAN+rVV10's prefactors, which treat the adatom alone, on a held slab, as a quantum harmonic oscillator. The prefactors haven't been checked against measurements, and an error of 0.1 eV in a barrier changes a rate 49-fold at 25 °C and 5.6-fold at 400 °C.", "hopping, in the easiest direction": {"prefactor": "2.2e12, 2.2e12, 2.2e12, 2.2e12 (from vibrations of 2.3, 2.3 and 4.1 THz at the site, and 2.3 and 4.3 THz across the saddle)", "r²SCAN+rVV10": "1.0e6, 1.9e7, 5.3e8, 3.4e9", "PBEsol": "2.7e6, 4.1e7, 9.3e8, 5.2e9", "RPBE": "2.1e7, 2.1e8, 3.0e9, 1.3e10", "fastest_over_slowest": "21, 11, 5.6, 3.8"}}, "routes_in_r²SCAN+rVV10": {"barrier for hopping, in the easiest direction": "Routes of this height span the whole plane. On the corrected potential one of them has 2 moves, of 1.6 and 1.6 Å, and advances by (-1.4, -2.4) Å."}, "sites_and_saddles_in_r²SCAN+rVV10": {"lowest site": {"place": "an hcp hollow (above an atom of the second layer)", "nearest_neighbours_A": "3 Ru at 2.51", "height_over_the_clean_slab's_outermost_atom_A": 1.84, "most_displaced_atom_of_the_slab": "Ru, by 0.17 Å", "adatom's_Bader_charge_e": -0.42, "adatom's_Hirshfeld_moment_muB": 0.0, "change_in_the_work_function_eV": -0.16, "atoms_around_the_adatom_A": "Pt 0.00 0.00 0.00; Ru 0.00 1.75 -1.80; Ru 1.51 -0.87 -1.80; Ru -1.51 -0.87 -1.80; Ru 2.75 1.59 -1.84; Ru 0.00 -3.17 -1.84; Ru -2.75 1.59 -1.84; Ru 0.00 0.00 -3.87"}, "saddle of the hop": {"energy_over_the_lowest_site_eV": 0.375, "place": "0.3 Å from a bridge", "nearest_neighbours_A": "2 Ru at 2.48, 1 Ru at 2.83", "height_over_the_clean_slab's_outermost_atom_A": 2.0, "most_displaced_atom_of_the_slab": "Ru, by 0.12 Å", "adatom's_Bader_charge_e": -0.41, "adatom's_Hirshfeld_moment_muB": 0.0, "change_in_the_work_function_eV": -0.16, "adatom's_rough_share_of_the_motion_along_the_path": 0.95, "atoms_around_the_adatom_A": "Pt 0.00 0.00 0.00; Ru 0.93 1.16 -1.98; Ru -0.54 -1.39 -1.98; Ru -1.77 1.02 -1.96; Ru 2.28 -1.31 -1.98; Ru -0.45 3.44 -2.00; Ru -3.20 -1.33 -2.00; Ru 0.92 -0.53 -4.04"}, "other site 1": {"energy_over_the_lowest_site_eV": 0.337, "place": "an fcc hollow (above no atom of the second layer)", "nearest_neighbours_A": "3 Ru at 2.57", "height_over_the_clean_slab's_outermost_atom_A": 2.05, "most_displaced_atom_of_the_slab": "Ru, by 0.02 Å", "adatom's_Bader_charge_e": -0.4, "adatom's_Hirshfeld_moment_muB": 0.0, "change_in_the_work_function_eV": -0.18, "atoms_around_the_adatom_A": "Pt 0.00 0.00 0.00; Ru 1.36 0.79 -2.03; Ru 0.00 -1.57 -2.03; Ru -1.36 0.79 -2.03; Ru 0.00 3.17 -2.05; Ru -2.75 -1.59 -2.05; Ru 2.75 -1.59 -2.05"}}, "clean_surface": {"work_function_eV": {"r²SCAN+rVV10": 5.08, "PBEsol": 5.12, "RPBE": 4.78}, "top_layer's_d_band_centre_from_the_Fermi_level_eV": {"r²SCAN+rVV10": {"Ru": -1.52}}}, "free_atom": {"moment_muB": {"r²SCAN+rVV10": 2.0, "PBEsol": 2.0, "RPBE": 2.0}, "has_fractional_occupations_in": ["PBEsol"]}, "run_times": ["r²SCAN+rVV10 relaxation of a bulk metal in the DFT code (2 atoms): 12 s on 8 vCPUs (AMD EPYC).", "r²SCAN+rVV10 relaxation of a clean slab (64 atoms): 827 s on 16 vCPUs (AMD EPYC).", "search for sites and paths on the learned potential PET-MAD-S v1.6.0 (65 atoms): 260 s on 8 vCPUs (Intel Xeon).", "r²SCAN+rVV10 single points that steer the search in the DFT code, 3 runs (65 atoms): 250 to 668 s each on 16 vCPUs (AMD EPYC 9755).", "search for sites and paths on the learned potential PET-MAD-S v1.6.0, corrected to the DFT points so far, 2 runs (65 atoms): 139 to 142 s each on 8 vCPUs (Intel Xeon).", "r²SCAN+rVV10 points that settle a minimum, and its search for lower states, in the DFT code, 2 runs (65 atoms): 2,263 to 2,287 s each on 16 vCPUs (Intel Xeon).", "r²SCAN+rVV10 points that settle a saddle, and its search for lower states, in the DFT code (65 atoms): 1,607 s on 16 vCPUs (Intel Xeon).", "r²SCAN+rVV10 single point of a clean slab, with the search for lower states, in the DFT code (64 atoms): 4,413 s on 16 vCPUs (Intel Xeon).", "r²SCAN+rVV10 states of a free atom in the DFT code (1 atoms): 323 s on 8 vCPUs (AMD EPYC).", "r²SCAN+rVV10 single points for the adatom's vibrations in the DFT code, 2 runs (65 atoms): 269 to 534 s each on 16 vCPUs (AMD EPYC, AMD EPYC 9755).", "PBEsol relaxation of a bulk metal in the DFT code (2 atoms): 8 s on 8 vCPUs (AMD EPYC).", "PBEsol relaxation of a clean slab, 2 runs (64 atoms): 13 to 172 s each on 16 vCPUs (AMD EPYC).", "PBEsol single point of a clean slab, with the search for lower states, in the DFT code (64 atoms): 170 s on 16 vCPUs (AMD EPYC).", "PBEsol states of a free atom in the DFT code (1 atoms): 16 s on 8 vCPUs (AMD EPYC).", "PBEsol points that settle a minimum, and its search for lower states, in the DFT code (65 atoms): 248 s on 16 vCPUs (Intel Xeon).", "PBEsol points that settle a saddle, and its search for lower states, in the DFT code (65 atoms): 1,222 s on 16 vCPUs (Intel Xeon).", "RPBE relaxation of a bulk metal in the DFT code (2 atoms): 8 s on 8 vCPUs (AMD EPYC).", "RPBE relaxation of a clean slab, 2 runs (64 atoms): 19 to 198 s each on 16 vCPUs (AMD EPYC).", "RPBE single point of a clean slab, with the search for lower states, in the DFT code (64 atoms): 254 s on 16 vCPUs (AMD EPYC).", "RPBE states of a free atom in the DFT code (1 atoms): 24 s on 8 vCPUs (AMD EPYC).", "RPBE points that settle a minimum, and its search for lower states, in the DFT code (65 atoms): 265 s on 16 vCPUs (AMD EPYC).", "RPBE points that settle a saddle, and its search for lower states, in the DFT code (65 atoms): 420 s on 16 vCPUs (Intel Xeon)."]}